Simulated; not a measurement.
{"formula": "MnAu6Zn5", "space_group": "P2/m", "property": "electric field gradients and quadrupole couplings", "method": {"name": "r²SCAN", "program": "dft", "known_error": "These runs use the DFT code's usual PAW data, as the ground state did."}, "notes": ["The gradients are for atoms at rest. Vzz is the tensor's principal value of largest size. A coupling is the size of eQVzz/h, for the isotope's tabulated quadrupole moment Q (Stone, IAEA, INDC(NDS)-0833, 2021). A site's number counts its element's sites in the structure's order.", "Spin–orbit coupling is left out, which can move the gradients at and beside Au. In our tests it moved some heavy elements' by next to nothing, and Bi's in Bi₂Se₃ by over half.", "The gradients are those of the magnetic state, whose order, uneven filling of the orbitals or slight distortion can give a site a gradient or an asymmetry that the structure's symmetry forbids. Where it makes a site's atoms differ, the largest is given. An NQR line leaves out the hyperfine field of that order, which would split it.", "The remaining notes are on the crystal's structure and ground state.", "r²SCAN can give a metal moments that are too large, or that the real one lacks, and can choose the wrong order."], "caution": "Some of these results are doubtful; see the notes after them.", "structure": {"cell": {"a": 4.462, "b": 6.366, "c": 7.012, "beta": 108.19}, "sites": [["Mn", "1a", 0, 0, 0], ["Au", "2j", 0.5, 0.2574, 0], ["Au", "4o", 0.1719, 0.2492, 0.3399], ["Zn", "1b", 0, 0.5, 0], ["Zn", "2m", 0.3367, 0, 0.6771], ["Zn", "2n", 0.3323, 0.5, 0.6685]], "relaxed_in": "r²SCAN", "starting_structure": "a calculated one from the Alexandria database"}, "values": {"sites": {"Mn": {"Vzz_1e21_V_per_m2": null}, "Au1": {"Vzz_1e21_V_per_m2": 3.18, "asymmetry": 0.3, "Vzz_axis": "at 36° to its shortest bond (to Zn)", "isotope": "197Au", "quadrupole_coupling_size_MHz": 42.1, "highest_NQR_line_MHz": 21.4}, "Au2": {"Vzz_1e21_V_per_m2": 2.73, "asymmetry": 0.51, "Vzz_axis": "at 72° to its shortest bond (to Zn)", "isotope": "197Au", "quadrupole_coupling_size_MHz": 36.1, "highest_NQR_line_MHz": 18.8}, "Zn1": {"Vzz_1e21_V_per_m2": 1.39, "asymmetry": 0.47, "isotope": "67Zn", "quadrupole_coupling_size_MHz": 4.09, "highest_NQR_line_MHz": 1.18}, "Zn2": {"Vzz_1e21_V_per_m2": 0.47, "asymmetry": 0.23, "isotope": "67Zn", "quadrupole_coupling_size_MHz": 1.39, "highest_NQR_line_MHz": 0.413}, "Zn3": {"Vzz_1e21_V_per_m2": -0.64, "asymmetry": 0.37, "isotope": "67Zn", "quadrupole_coupling_size_MHz": 1.9, "highest_NQR_line_MHz": 0.556}}}, "ground_state": {"method": "r²SCAN", "program": "dft", "energy_above_hull_meV_per_atom": 10, "magnetic_order": "antiferromagnetic"}, "notes_on_the_results": {"notes": ["In 10²¹ V/m², Vzz comes out as −0.17 (asymmetry 0.84) at Mn. That isn't given as a value, since it changes much with the k-points.", "At Au1, a coarser mesh of k-points changes the gradient by 15%.", "At Au2, a coarser mesh of k-points changes the gradient by 13%.", "By Löwdin's projections in the DFT code, Au1's d orbitals hold 9.77 electrons, and dxy + dx²−y² − (dxz + dyz)/2 − dz² is −0.01, with z along the axis of Vzz; Au2's d orbitals hold 9.78 electrons, and dxy + dx²−y² − (dxz + dyz)/2 − dz² is −0.01, with z along the axis of Vzz. These counts move charge from anions to cations, so they compare only between sites with like neighbours, and to about 0.03 electron. A positive imbalance makes Vzz more positive, but uneven p orbitals, which aren't counted, often outweigh it.", "The gradient at Au1 and Au2 is less sure than the known error says. Those of linear gold(I) were 11 to 38% too small, and those of square-planar gold(III) up to 1.9 mm/s off, most of all where the measured one is near zero.", "At Zn1, Zn2 and Zn3, a coarser mesh of k-points may change the gradient by up to a quarter, or by 0.04 × 10²¹ V/m² where it is small.", "Where the asymmetry is near 1, Vzz's sign and axis say little.", "The remaining notes are on the crystal's structure and ground state.", "The crystal's structure is within 0.1 Å of space group Cmmm.", "Against the structure on which the magnetic orders were first compared, the lowest one's relaxation strains the crystal by up to 1.3%."]}, "run_times": {"this_property": ["r²SCAN single point with electric field gradients, 3 runs (24 atoms, 576 k-points, spin-polarised): 2.8 to 6.7 min each on 16 vCPUs (Intel Xeon), summing to 14 min.", "r²SCAN search for the lowest filling of the orbitals with electric field gradients (24 atoms, 576 k-points, spin-polarised): 7.0 min on 16 vCPUs (Intel Xeon).", "r²SCAN single point with electric field gradients on a coarser k-mesh as a check (24 atoms, 240 k-points, spin-polarised): 2.3 min on 16 vCPUs (Intel Xeon).", "r²SCAN single point (24 atoms, 240 k-points, spin-polarised): 1.7 min on 16 vCPUs (AMD EPYC).", "Together these used 6.8 vCPU-hours."]}}